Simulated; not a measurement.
{"formula": "CaMn2SnO6", "space_group": "R3", "property": "band gap", "method": {"name": "HSE06, without phonons or spin–orbit coupling, but for the values that name the coupling", "program": "dft", "known_error": "In our tests on 44 magnetic insulators of 3d metals, HSE06 missed the measured gap, mostly an edge of absorption, by 0.7 eV on average, and was usually too wide."}, "notes": ["The least direct gap is taken within one spin.", "HSE06's band edges were sought on its k-mesh, at points where the ground state's bands lie at or near their edges, and where its own levels pointed to a narrower gap. So a place that symmetry doesn't fix is usually taken from those bands, and is only rough.", "That is with the moments along c, and is only an estimate, since a magnet's band edges may be other states in the two methods.", "Coordinates of k are in the reciprocal axes of the conventional cell.", "The remaining notes are on the crystal's structure and ground state.", "r²SCAN+U can choose the wrong magnetic order, or give one to a crystal that really has none."], "structure": {"cell": {"a": 5.279, "c": 14.462}, "sites": [["Ca", "3a", 0, 0, 0], ["Mn", "3a", 0, 0, 0.213], ["Mn", "3a", 0, 0, 0.7265], ["Sn", "3a", 0, 0, 0.5197], ["O", "9b", 0.0372, 0.365, 0.7952], ["O", "9b", 0.0766, 0.7392, 0.2825]], "relaxed_in": "r²SCAN+U (U = 1.7 eV on Mn)", "starting_structure": "a calculated one from the Alexandria database"}, "values": {"band_gap_eV": 1.64, "gap_type": "indirect", "valence_top_at": "zone-boundary point k = (0.5, 0, 0.5)", "conduction_bottom_at": "zone-boundary point k = (0, 0.5, 1)", "least_direct_gap_eV": 1.88, "least_direct_gap_at": "near k = (0.48, 0.04, 0.52)", "band_gap_with_spin_orbit_eV": 1.64, "sizes_of_the_largest_moments_within_atomic_spheres_μB": {"Mn": 4.11}}, "ground_state": {"method": "r²SCAN+U", "program": "dft", "energy_above_hull_meV_per_atom": 58, "band_gap_eV": 0.86, "band_gap_with_spin_orbit_eV": 0.86, "magnetic_order": "ferromagnetic"}, "notes_on_the_results": {"notes": ["Both edges belong to the majority spin.", "Spin–orbit coupling doesn't change the gap in r²SCAN+U on this structure, and so is taken not to change HSE06's."]}, "run_times": {"this_property": ["HSE06 single point with band energies (10 atoms, 4×4×4 k-mesh, bands at 2 k-points, spin-polarised): 37 s on 16 vCPUs (Intel Xeon)."]}}